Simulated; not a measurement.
{"formula": "CaSb10O10S6", "space_group": "C2/c", "property": "point defect", "of": {"defect": "N on S's site", "site": ["S", "8f", 0.1723, 0.0722, 0.3119]}, "method": {"name": "r²SCAN supercell at one k-point, searched from several starting structures in PBEsol, corrected for its size, and set against HSE06's band edges", "program": "VASP 6.6.1, with our DFT code for the band edges and the permittivity, and pydefect 0.10.1 for the correction", "known_error": "Twenty-four acceptors' levels were 0.26 eV from measured ones on average, and mostly too deep; formation energies were 0.5 eV off for Schottky and Frenkel pairs, nearly all in halides, and a like calculation of neutral oxygen vacancies was 0.8 eV off."}, "notes": ["The band edges are HSE06's, by our DFT code, 2.5 eV apart. Aligned by the mean electrostatic potential, HSE06's valence-band top lies 0.31 eV below r²SCAN's, and its conduction-band bottom 0.18 eV above r²SCAN's, whose gap is 2.02 eV with the supercell's settings. These values leave out spin–orbit coupling, which narrows the ground state's gap by 0.04 eV. Unless it is said below, a deep level stays put while those edges move, so its depth changes by that edge's shift.", "Only the nearest neighbours are listed, so longer bonds may be left out.", "The remaining notes are on the crystal's structure and ground state.", "The gap in r²SCAN is typically 20 to 30% too narrow, by our tests."], "caution": "Some of these results are doubtful; see the notes after them.", "values": {"stable_charges": null, "transition_levels": null, "formation_energy_with_fermi_level_at_valence_band_top_eV": null, "formation_energy_with_fermi_level_in_mid_gap_eV": null}, "structure": {"cell": {"a": 25.599, "b": 5.721, "c": 17.142, "beta": 117.58}, "sites": [["Ca", "4e", 0, 0.0513, 0.25], ["Sb", "8f", 0.0484, 0.4932, 0.9096], ["Sb", "8f", 0.0601, 0.056, 0.0836], ["Sb", "8f", 0.097, 0.3885, 0.7501], ["Sb", "8f", 0.1638, 0.1131, 0.4503], ["Sb", "8f", 0.2261, 0.4095, 0.1324], ["O", "8f", 0.0242, 0.1698, 0.4815], ["O", "8f", 0.0298, 0.3844, 0.1796], ["O", "8f", 0.0438, 0.1439, 0.6637], ["O", "8f", 0.0615, 0.2808, 0.8251], ["O", "8f", 0.0824, 0.2451, 0.3717], ["S", "8f", 0.1723, 0.0722, 0.3119], ["S", "8f", 0.1751, 0.2533, 0.6417], ["S", "8f", 0.2043, 0.4836, 0.9742]], "relaxed_in": "r²SCAN", "starting_structure": "a measured one from the Crystallography Open Database"}, "ground_state": {"method": "r²SCAN", "program": "our DFT code", "energy_above_hull_meV_per_atom": 0, "magnetic_order": "none"}, "notes_on_the_results": {"notes": ["Charges from +1 to −1 were calculated, in a supercell of 108 atoms whose images lie 11.4 Å apart. There, at one mean-value k-point, away from Γ, VASP relaxed twelve defect structures with PBEsol, and then, with r²SCAN, the best at each charge that the defect held. A relaxation stops, often at its first step in the second functional, once it is predicted to gain under 4 meV more in the first or 8 meV in the second, and that gain is counted. One that runs out of steps may have up to 50 meV left. The size correction (after Kumagai and Oba) uses a static permittivity taken as 15 to 26 by axis. In our DFT code's perturbation theory with r²SCAN a polar vibration is too near zero in frequency to fix the permittivity, and that vibration is taken as real and very soft. Of three sites it is on the one that is lowest at a charge of −1, by 0.44 and 1.05 eV in PBEsol. Its other charges were started only there, and on another site its levels may differ.", "The defect's levels aren't settled, since the perfect crystal itself gains by the distortion that the defect sets off.", "What follows is what came out all the same, and none of it is settled. Started from the distortion around one of the defect's states, the perfect supercell falls by 0.27 eV in PBEsol, and each state's energy may hold a gain of that kind. As the Fermi level rises through the gap, the defect's charge goes from +1 to 0, then −1. (+1/0) lies 0.30 eV above the valence-band top and 2.21 eV below the conduction-band bottom. (0/−1) lies 0.45 eV above the valence-band top and 2.05 eV below the conduction-band bottom: its hole traps itself on and around one Sb (one with 1 N and 3 S neighbours). That comes from the closed shell's own orbital, counted from the band edge, which avoids the self-interaction that spreads such a carrier. This level moves with that edge, so HSE06's shift is no part of its depth. In our tests a carrier that spreads this far over its neighbours came out 0.2 to 0.3 eV too deep in a cell of the usual size.", "At a charge of −1, it has 3 Sb at 2.07 to 2.12 Å, where S had 2 Sb at 2.50 Å, and lies 0.7 Å off the site, and 2 S atoms have moved 0.7 to 0.9 Å towards the defect's site. At a charge of +1, it has 2 Sb at 1.96 to 2.05 Å, where S had 2 Sb at 2.50 Å, and lies 0.7 Å off the site, and one S atom has moved 1.6 Å off its site. At a charge of 0 the defect has the trapped hole. 26% of its orbital is on one Sb, with 46% in all on three S and 9% on one N nearby. The Sb's bond to N, of 2.07 Å, shortens by 0.04 Å, and its 3 bonds to S, of 2.47 to 2.80 Å, shorten by 0.10 Å. The Sb moves 0.20 Å relative to those neighbours. Another bond of 2.96 Å, between one S and one Sb, shortens by 0.24 Å.", "Formation energy, not settled: 1.75 eV with the Fermi level in mid-gap (2.25 eV at the valence-band top and 0.50 eV at the conduction-band bottom), under the conditions of growth that favour the defect most, with chemical potentials, counted from the elements at 0 K, of −1.03 eV for N and −0.58 eV for S, in equilibrium with N₂ gas at 1000 K and 1 bar, elemental Sb, solid Sb₂O₃ from the Materials Project and solid Ca₂Sb₂O₇ from the Materials Project.", "At a charge of 0 the defect can capture an electron from the conduction-band bottom, which frees 2.05 eV. Its luminescence isn't settled, since its levels aren't, so these numbers are only for information. The atoms then move, by 4.3 amu^½ Å in mass-weighted distance, and give 0.55 eV to phonons, so the emission peaks at 1.50 eV. Of that relaxation, 0.15 eV is the correction for the cell's size, mostly for the ions' polarisation beyond it. The motion and its forces are only those within the cell. By the forces that set off that motion, the phonons' mean energy is 36 meV, and so the Huang–Rhys factor is 15. That makes the band 0.33 eV wide at half its height in the cold, and 0.43 eV at 300 K. The two states' parabolas cross 1.0 eV up, which is the classical barrier to capture without light. Any error in HSE06's gap passes into these energies.", "At a charge of +1 at least one starting structure didn't settle, or rearranged the whole cell, and is left out."]}, "run_times": {"this_property": ["Our DFT code, HSE06 single point with band energies (54 atoms, 5 k-points, bands at 4 k-points): 12 min on 32 vCPUs (AMD EPYC).", "Our DFT code, r²SCAN single point with band energies (54 atoms, 24 k-points, bands at 4 k-points): 27 s on 16 vCPUs (AMD EPYC).", "Our DFT code, r²SCAN DFPT Γ-point phonons, permittivity and Born charges with their ground state (54 atoms, 24 k-points, further k-points of its own for the field's response): 15 min on 16 vCPUs (AMD EPYC).", "Our DFT code, r²SCAN DFPT Γ-point phonons with their ground state (54 atoms, 60 k-points): 40 min on 16 vCPUs (AMD EPYC).", "pydefect, finite-size charge corrections, 19 runs: 2 to 8 s each on 4 vCPUs (AMD EPYC), summing to 67 s.", "Its runs, timed or not, include those on the perfect crystal, and any on an element, but not those behind its hull of competing phases."]}}